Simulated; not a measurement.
{"title": "The binding of Cu–In pairs in Ag", "host": {"structure": "face-centred cubic", "space_group": "Fm-3m (225)", "sites_in_the_supercell": 108, "its_shortest_side_Å": 12.3}, "method": "Plane-wave PAW DFT in VASP 6.6.1, at 0 K and with no zero-point energy, in one periodic supercell of the ideal crystal. The learned potential PET-MAD proposed starts, and r²SCAN relaxed them. PBEsol and RPBE are single points on those structures, scaled to each one's own volume, and might themselves prefer others. All three share r²SCAN's corrections for a denser k-mesh and for elastic images. Relaxations were at a fixed lattice, at 420 eV on a 2×2×2 shifted mesh. The pairs' began shaken, and any symmetry that they nearly ended with was then made exact. The guests' values are from final single points at 500 eV, on a 4×4×4 shifted mesh, with Gaussian smearing of 0.2 eV extrapolated to none. The denser mesh is 6×6×6 shifted, with r²SCAN's density held, so VASP warns of its stress and forces, which aren't used. The potential relaxed 15 placings of the pair, and r²SCAN 3 of those: the nearest few, and the potential's lowest. So a lower form, or a bound one further apart, can have been missed. No run with a guest had spin.", "definitions": "A binding energy is the total energy of the two lone guests' cells, less that of the pair's cell and the perfect one, so it's positive where they attract. It's corrected for each cell's elastic energy with its periodic images, by point dipoles in an anisotropic continuum, from r²SCAN's stresses and stiffness in all three methods. Each guest is on the site that r²SCAN found lowest for it alone, of those listed as tried, and may shift in a pair. Only the lowest place of each sort is given, and another, such as a second kind of void, can lie within 0.03 eV. The host lacks only the atoms that the guests replace. No further vacancy, antisite or third guest takes part, and nothing precipitates, though any of those may lie far lower. Spins are collinear, with no spin–orbit coupling. A relaxation volume is that by which the free crystal would swell, and a moment is that in the atom's own sphere. A guest's neighbours are the host's atoms up to 0.35 Å beyond its nearest. A lone guest's offset of under 0.1 Å from its site may only be left from a shaken start.", "lab_check": "Pairs of two substitutional guests narrowly missed one of our marks against measurements. For five first-neighbour pairs of In in Cu and Ag, measured by perturbed angular correlation (tabulated by Baumvol et al., Phys. Rev. B 22, 5115), r²SCAN's mean error is 0.032 eV, or 29% of their mean binding, where the mark was 30%. But its mean error in their differences is 78% of the mean difference, where the mark was 70%. The sign is right in those five, and in five of six others of In in Ag (measured by Sternik and Królas). The sixth, In–Mn, attracts in the lab, while r²SCAN finds next to no binding. No other host, and no non-metal guest, was checked.", "known_errors": "The cell's size is probably the largest error. Going from 108 to 256 atoms moved r²SCAN's binding energy of the closest pair by 0.004 eV (2%) for Al–Al in Cu and 0.005 (10%) for Cu–Cu in Al, but by 0.08 (48%) for Ti–O in Al, whose greatest fell by 0.06 (60%). So one of under about 0.1 eV may be the cell's, even where the methods agree. Relaxing at the coarser settings can leave 0.02 eV, which is 20% of a weak binding of 0.1 eV. In five cases, denser meshes moved r²SCAN's by up to 0.024 eV (at most 14% of a case's largest), and the other two methods', with the shared correction, by up to 0.04 (at most 42%). In two, a higher cutoff with harder datasets moved them by up to 0.008 eV (5%). Those tests moved a lone guest's relaxation volume by up to 1.3 Å³ (20%). A harder search with the same potential, from another seed, found no lower pair in 6 of 6 cases. All these tests were in Al or Cu, but for one of the self-consistent mesh in Mo. Halving the smearing moves a binding energy by 0.005 eV on average (5% of a weak one), and by up to 0.025. No second code has repeated these values.", "host's_volume_per_atom_Å³": {"r²SCAN": 17.31, "PBEsol": 16.64, "RPBE": 18.67}, "lone_guests_in_r²SCAN": {"Cu": {"site": "in place of Ag", "neighbours_Å": "12 Ag at 2.86", "off_its_site_Å": 0.0, "Bader_charge": 0.1, "relaxation_volume_Å³": -6.3, "principal_elastic_dipoles_eV": [-4.1, -4.1, -4.1]}, "In": {"site": "in place of Ag", "neighbours_Å": "12 Ag at 2.93", "off_its_site_Å": 0.0, "Bader_charge": 0.47, "relaxation_volume_Å³": 3.2, "principal_elastic_dipoles_eV": [2.1, 2.1, 2.1]}}, "pairs": [{"distance_Å": 2.87, "binding_energy_eV": {"r²SCAN": 0.03, "PBEsol": 0.022, "RPBE": 0.021}, "of_which_the_corrections_eV": {"for_images": -0.004, "to_the_densest_mesh": 0.002}, "r²SCAN": {"their_sites'_distance_Å": 2.9, "shared_neighbours": 4, "change_in_relaxation_volume_Å³": 0.7, "host's_largest_move_Å": 0.05, "Cu": {"neighbours_Å": "1 Ag at 2.83, 4 Ag at 2.85, 2 Ag at 2.86, 4 Ag at 2.89", "off_its_site_Å": 0.02, "Bader_charge": 0.07}, "In": {"neighbours_Å": "4 Ag at 2.89, 2 Ag at 2.93, 4 Ag at 2.95, 1 Ag at 2.97", "off_its_site_Å": 0.06, "Bader_charge": 0.46}}}, {"distance_Å": 4.13, "binding_energy_eV": {"r²SCAN": -0.009, "PBEsol": -0.006, "RPBE": -0.006}, "of_which_the_corrections_eV": {"for_images": -0.004, "to_the_densest_mesh": -0.001}, "r²SCAN": {"their_sites'_distance_Å": 4.11, "shared_neighbours": 4, "change_in_relaxation_volume_Å³": 0.7, "host's_largest_move_Å": 0.06, "Cu": {"neighbours_Å": "4 Ag at 2.84, 8 Ag at 2.87", "off_its_site_Å": 0.03, "Bader_charge": 0.1}, "In": {"neighbours_Å": "4 Ag at 2.92, 8 Ag at 2.93", "off_its_site_Å": 0.0, "Bader_charge": 0.47}}}, {"distance_Å": 5.02, "binding_energy_eV": {"r²SCAN": 0.001, "PBEsol": 0.003, "RPBE": 0.002}, "of_which_the_corrections_eV": {"for_images": -0.004, "to_the_densest_mesh": 0.0}, "r²SCAN": {"their_sites'_distance_Å": 5.03, "shared_neighbours": 2, "change_in_relaxation_volume_Å³": 0.6, "host's_largest_move_Å": 0.07, "Cu": {"neighbours_Å": "2 Ag at 2.84, 9 Ag at 2.86, 1 Ag at 2.87", "off_its_site_Å": 0.01, "Bader_charge": 0.1}, "In": {"neighbours_Å": "3 Ag at 2.92, 5 Ag at 2.93, 4 Ag at 2.94", "off_its_site_Å": 0.01, "Bader_charge": 0.46}}}], "greatest_binding_energy_of_these_eV": {"r²SCAN": 0.03, "PBEsol": 0.022, "RPBE": 0.021}, "the_methods'_agreement": {"the_closest_form": "attracts in r²SCAN, PBEsol and RPBE", "each_method's_lowest_form": "attracts in r²SCAN, PBEsol and RPBE", "methods_that_prefer_another_form_than_r²SCAN's_by_over_0.02_eV": "none"}, "pairing_constant": {"about": "The number of pairs over the product of the lone guests' numbers, all three counted per host atom, in a dilute solution at equilibrium. It's summed over the listed forms that bind, each by its number of orientations, and has no vibrational or magnetic entropy, so it's good only to an order of magnitude at best. It's less sure where a lone guest rattles on its site, as F does in Cu, whose 24 orientations could as well count as one. The guests may not move fast enough to reach it.", "log10_at_100_°C": {"r²SCAN": 1.7, "PBEsol": 1.7, "RPBE": 1.7}, "log10_at_400_°C": {"r²SCAN": 1.6, "PBEsol": 1.6, "RPBE": 1.6}}, "atoms_near_r²SCAN's_lowest_pair_Å": "Cu 0.00 0.00 0.00; In 2.03 -2.03 0.00; Ag -2.00 2.00 0.00; Ag -2.01 -0.01 2.02; Ag 0.01 2.01 2.02; Ag -2.01 -0.01 -2.02; Ag 0.01 2.01 -2.02; Ag 2.04 2.01 0.00; Ag -2.01 -2.04 0.00; Ag 2.04 0.00 2.05; Ag 0.00 -2.04 2.05; Ag 2.04 0.00 -2.05; Ag 0.00 -2.04 -2.05; Ag 4.14 0.00 0.00; Ag 0.00 -4.14 0.00; Ag 2.06 -4.13 2.07; Ag 4.13 -2.06 2.07; Ag 2.06 -4.13 -2.07; Ag 4.13 -2.06 -2.07; Ag 4.12 -4.12 0.00", "run_times": ["a reference's energy against its size, by r²SCAN in VASP (1 atoms): 151 s on 32 vCPUs (AMD EPYC).", "a reference's energy against its size, by PBEsol in VASP (1 atoms): 57 s on 32 vCPUs (AMD EPYC).", "a reference's energy against its size, by RPBE in VASP (1 atoms): 54 s on 32 vCPUs (AMD EPYC).", "a relaxation by r²SCAN at the quick settings, in VASP, 6 runs (108 atoms): 757 to 7,883 s each on 32 vCPUs (AMD EPYC, Intel Xeon).", "the strained host, for its stiffness, by r²SCAN in VASP, 6 runs (1 atoms): 492 to 658 s each on 32 vCPUs (AMD EPYC).", "tests of the perfect cell for a distortion and a moment, by r²SCAN in VASP (108 atoms): 5,151 s on 32 vCPUs (Intel Xeon).", "a single point by r²SCAN at the final settings, and on a denser mesh with its density held, in VASP, 6 runs (108 atoms): 1,612 to 8,111 s each on 32 vCPUs (AMD EPYC, Intel Xeon).", "a search with the learned potential PET-MAD, 3 runs: 47 to 60 s each on 8 vCPUs (AMD EPYC, Intel Xeon).", "a single point by PBEsol at the final settings, in VASP, 6 runs (108 atoms): 362 to 2,376 s each on 32 vCPUs (AMD EPYC, Intel Xeon).", "a single point by RPBE at the final settings, in VASP, 6 runs (108 atoms): 410 to 3,111 s each on 32 vCPUs (AMD EPYC)."]}